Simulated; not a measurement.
{"formula": "CsNa2Pb2Br7", "space_group": "I4/mmm", "property": "band gap", "method": {"name": "HSE06, without phonons or spin–orbit coupling, but for the values that name the coupling", "program": "dft", "known_error": "In our tests on ten halides of Tl or Pb, HSE06 without spin–orbit coupling missed the measured gap by 0.3 eV on average, either way."}, "notes": ["The change that spin–orbit coupling makes to the gap is from HSE06 made self-consistent with it.", "If this is a halide perovskite, its gap with the coupling is far too narrow: in our tests by 0.5 eV with germanium, and in static cubic cells by 1.1 to 2.1 with tin and 1.5 with lead.", "Coordinates of k are in the reciprocal axes of the conventional cell."], "values": {"band_gap_eV": 2.6, "gap_type": "direct", "valence_top_at": "zone-boundary point k = (0.5, 0.5, 0)", "conduction_bottom_at": "zone-boundary point k = (0.5, 0.5, 0)", "least_direct_gap_eV": 2.6, "band_gap_with_spin_orbit_eV": 1.6, "least_direct_gap_with_spin_orbit_eV": 1.6}, "structure": {"cell": {"a": 5.938, "c": 23.34}, "sites": [["Cs", "2a", 0, 0, 0], ["Na", "4d", 0, 0.5, 0.25], ["Pb", "4e", 0, 0, 0.3749], ["Br", "2b", 0, 0, 0.5], ["Br", "4e", 0, 0, 0.2455], ["Br", "8g", 0, 0.5, 0.1207]], "relaxed_in": "r²SCAN+rVV10", "starting_structure": "a calculated one from the Alexandria database"}, "ground_state": {"method": "r²SCAN+rVV10", "program": "dft", "energy_above_hull_meV_per_atom": 42, "band_gap_eV": 2.32, "band_gap_with_spin_orbit_eV": 1.35, "magnetic_order": "none"}, "notes_on_the_results": {"notes": ["The remaining notes are on the crystal's structure and ground state.", "The crystal's relaxation began in space group Imm2 with 12 atoms in the primitive cell, and ended within 0.03 Å of the higher symmetry of space group I4/mmm."]}, "run_times": {"this_property": ["HSE06 single point with band energies, 2 runs (12 atoms): 7 s (9 k-points, bands at 1 k-point) and 24 s (25 k-points, bands at 2 k-points) on 16 vCPUs.", "HSE06+SOC single point with band energies (12 atoms, 9 k-points, bands at 1 k-point): 85 s on 16 vCPUs (Intel Xeon).", "Together these used 31 vCPU-minutes."]}}